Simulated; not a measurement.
{"step": "Mo(NH)(CO)4* → Mo(CO)4* + NH*", "face": "β-Mo₂N(001)", "about": "Part of a network of reactions for the thermal atomic layer deposition of Mo2N on itself. The slab was cut from the crystal at rev-vdW-DF2's lattice (a = 4.244, c = 7.987 Å), and is 10.3 Å thick, with its lowest 67% of atoms held and Mo and N outermost. In rev-vdW-DF2 it had the lowest surface energy of 12 endings with the film's own formula, of 8 low-index faces that aren't polar, each in its smallest cell. In rev-vdW-DF2's tests of this slab with Cl, CO and an adatom, a finer k-mesh than the energies' moved an energy of adsorption by up to 0.03 eV (1.3%), a wider cell (where the site was the same) by 0.01 eV (0.4%), and more held layers by 0.01 eV (0.6%), where the percentages are of those energies' mean size. In rev-vdW-DF2 3.5% of the bulk crystal's phonon modes are imaginary, down to 125i cm⁻¹, so it may distort, though this slab didn't. By that functional's static energies this ending would take up more N wherever the film is stable, so a lone fragment here binds to a face that would probably be partly covered. Vibrations are taken on a rigid slab, so by the reduced mass the stretch of a bond to one of its N, other than H's, can be a quarter or more too low. The film is taken to be this form of the crystal, though it may grow in another, or be amorphous.", "method": "Plane-wave PAW DFT in our DFT code. rev-vdW-DF2 made the structures and vibrations, from starts that learned potentials proposed, and r²SCAN+rVV10, optB88-vdW and RPBE are single points on those structures. optB88-vdW is close kin to rev-vdW-DF2, so their agreement shows little, and RPBE has no dispersion, so it binds large fragments too weakly. A star marks what is adsorbed. Each fragment is alone in its cell on a clean face, where a film that grows is crowded and rough. Energies are electronic, with no zero-point energy unless they say so. The slab is Mo108N54, with its lowest 108 atoms held, in a cell of 1.62 nm² by 27.5 Å, with a dipole correction. Its k-mesh is 2×2 shifted for structures and 2×2 shifted for energies, which are extrapolated from a Gaussian smearing of 0.2 eV. Each energy had a search for lower electronic states. rev-vdW-DF2's also tested for a magnet, and the other methods have spin only where it found one. Wavenumbers are with the slab held still, so by the reduced mass the stretch of a bond to one of its atoms is too low, by up to about half where that atom is much the lighter. Reactants and products are each at their lowest found, and apart, from runs that aren't among those timed here. Atoms count as bonded within 1.22 times the sum of their covalent radii plus 0.1 Å, and hollows of different stacking aren't told apart.", "search": "The learned potential PET-MAD began 18 scans and 40 guesses with the bonds half made, and refined the lowest, which it also tried at 24 other places. Another learned potential climbed from 32 copies of the lowest tops. DFT tried 1 of the lowest paths, and a lower one may exist. Moves between sites and conformers are taken to be faster than the step. One calculator jumped between all these structures, which is the likely cause of any warning on its trajectory's energy.", "known_errors": ["Against 15 barriers of small molecules on Ru, Rh, Ir and NiAl, derived from measurements (three are those of functionals that match molecular beams, one of them RPBE), the mean absolute error was 0.41 eV (46% of the mean size) in rev-vdW-DF2, 0.50 (55%) in r²SCAN+rVV10, 0.35 (39%) in optB88-vdW and 0.16 (18%) in RPBE. On average rev-vdW-DF2 put the 7 from the gas 0.56 eV (77%) too low, the 5 splittings on the surface 0.29 eV (31%) too low and the 3 recombinations 0.28 eV (22%) too high. In rev-vdW-DF2, 29 differences between them of over 0.2 eV (0.87 on average) were 58% off, and 86% had the right sign. So rev-vdW-DF2 missed our pass mark (0.2 eV and 25%, with differences under 50% off and 85% right in sign). RPBE met it. Trends between faces are barely tested. No measured case had a halogen, a precursor or a large ligand, or was on Mo or a silicide.", "In all 26 whole reactions that were checked against tabulated enthalpies (of metal halides, carbonyls and RuO₄), all four methods put the way from the gaseous precursor to the film too far uphill, by a mean 1.6 to 1.9 eV a molecule (47% to 57% of the mean size). Their spread doesn't show this error, and how it's shared among the steps is unknown.", "A random 162 steps were searched again on PET-MAD alone, about three times as hard and from another seed. In rev-vdW-DF2 its top was over 0.1 eV lower (about 14% of a typical barrier) in 24, and that much higher in 11. Only 10 of the lower ones were converged saddles that lead to the products, and those were at most 0.5 eV lower.", "As a test of the program alone, VASP made r²SCAN+rVV10 single points on the same structures for 1099 steps of smaller fragments without spin. Its barriers differed from our DFT code's by a mean 0.004 eV (0.6% of their mean size), and by at most 0.03."], "outcome": "The top is a saddle that was converged on DFT's forces, with a negative curvature along its mode. DFT relaxations from its two sides gave the structures before and after it. Those could stop at 0.05 eV/Å, so either may be a shelf and no true minimum.", "top_above_the_reactants_eV": {"rev-vdW-DF2": 0.6, "r²SCAN+rVV10": 0.68, "optB88-vdW": 0.6, "RPBE": 0.64, "range": "0.08 eV, 13% of their mean size (0.08 eV without RPBE)"}, "reaction_energy_eV": {"rev-vdW-DF2": -0.16, "r²SCAN+rVV10": -0.1, "optB88-vdW": -0.13, "RPBE": 0.11, "range": "0.27 eV, 216% of their mean size (0.06 eV without RPBE)", "signs": "differ, but only by RPBE's"}, "rates": {"about": "By transition-state theory, at kT/h over the highest in free energy of the top and the two sides, with no tunnelling, diffusion or count of equivalent paths. Where two fragments meet, a constant is per site, and is to be multiplied by both coverages. The adsorbate's atoms vibrate harmonically on a rigid slab, with imaginary modes and those under 50 cm⁻¹ raised to that, which understates the entropy of what is loosely bound.", "°C": [200, 300, 400], "forward": {"rev-vdW-DF2_zero_point_change_to_the_top_eV": -0.06, "rev-vdW-DF2_prefactor_over_the_top_at_300_°C_per_s": "1.1e+13", "log10_rate_constant_per_s": {"rev-vdW-DF2": [7.2, 8.3, 9.1], "r²SCAN+rVV10": [6.4, 7.6, 8.5], "optB88-vdW": [7.3, 8.3, 9.1], "RPBE": [6.8, 8.0, 8.8], "range": [0.9, 0.7, 0.6], "range_without_RPBE": [0.9, 0.7, 0.6]}}, "backward": {"rev-vdW-DF2_zero_point_change_to_the_top_eV": -0.02, "rev-vdW-DF2_prefactor_over_the_top_at_300_°C_per_s": "2.4e+13", "log10_rate_constant_per_s": {"rev-vdW-DF2": [5.4, 6.8, 7.8], "r²SCAN+rVV10": [5.2, 6.7, 7.7], "optB88-vdW": [5.8, 7.2, 8.1], "RPBE": [7.9, 8.9, 9.6], "range": [2.7, 2.2, 1.9], "range_without_RPBE": [0.6, 0.5, 0.4]}}}, "in_rev-vdW-DF2": {"apart": {"Mo(NH)(CO)4*": "Mo to 4 Mo and 1 N; C to 3 Mo (×2); O to 2 Mo (×2); N to 2 Mo", "Mo(CO)4*": "Mo to 3 Mo and 1 N; C to 1 Mo; O to 1 Mo (×2); C to 4 Mo; C to 2 Mo; O to 2 Mo", "NH*": "N to 4 Mo"}, "along_the_path": {"before": {"eV_against_the_top_on_the_structures_mesh": -0.6, "parting_Mo1–N10_Å": 2.12, "bonded": "Mo to 4 Mo and 1 N; C to 3 Mo (×2); O to 2 Mo (×2); N to 2 Mo"}, "top": {"eV_against_the_top_on_the_structures_mesh": 0.0, "parting_Mo1–N10_Å": 2.83, "bonded": "Mo to 4 Mo and 1 N; C to 2 Mo (×2); O to 2 Mo (×2); N to 3 Mo"}, "after": {"eV_against_the_top_on_the_structures_mesh": -0.47, "parting_Mo1–N10_Å": 3.53, "bonded": "Mo to 4 Mo and 1 N; C to 2 Mo (×2); O to 2 Mo (×2); N to 4 Mo"}}, "at_the_top": {"bonds_to_the_slab_Å": {"Mo1–N(s)": [2.13], "Mo1–Mo(s)": [2.71, 2.91, 2.96, 3.19], "C4–Mo(s)": [2.15, 2.19], "O5–Mo(s)": [2.19, 2.33], "C8–Mo(s)": [2.13, 2.15], "O9–Mo(s)": [2.19, 2.38], "N10–Mo(s)": [2.1, 2.12, 2.65]}, "own_bonds_Å": {"Mo1–C2": 2.02, "C2–O3": 1.16, "Mo1–C4": 2.29, "C4–O5": 1.33, "Mo1–C6": 2.0, "C6–O7": 1.16, "Mo1–C8": 2.2, "C8–O9": 1.34}, "bader_charge_e": -2.76, "bader_charges_e": {"Mo1": 1.23, "C2": 0.75, "O3": -1.12, "C4": -0.09, "O5": -1.11, "C6": 0.77, "O7": -1.1, "C8": -0.09, "O9": -1.09, "N10": -1.27}, "work_function_eV": {"clean": 4.16, "with_it": 4.73}, "d_band_centre_of_the_bonded_atoms_when_clean_eV": -0.32, "largest_move_of_a_slab_atom_Å": 0.4, "wavenumbers_cm-1": "236i 33 42 45 73 121 134 194 218 232 288 309 337 344 352 389 390 412 426 435 441 460 475 484 502 523 546 729 1064 1120 1911 1949 3343", "structure_Å": "Mo1 0.00 0.00 1.70; C2 -1.46 0.97 2.70; O3 -2.28 1.47 3.35; C4 1.68 -1.33 0.90; O5 2.54 -2.25 1.33; C6 0.46 -0.74 3.50; O7 0.74 -1.24 4.51; C8 -1.61 -1.34 1.03; O9 -2.50 -2.28 1.37; N10 1.68 2.18 1.03; H11 1.85 2.38 2.02; Mo(s) -0.02 -1.77 -0.35; Mo(s) 0.09 2.49 -0.30; N(s) -0.01 0.43 -0.39; Mo(s) 2.26 0.51 -0.13; Mo(s) -2.17 0.29 -0.22; Mo(s) 4.16 -1.75 -0.27; Mo(s) 2.17 -3.73 -0.24; Mo(s) -4.15 -1.76 -0.27; Mo(s) -2.12 -3.73 -0.22; Mo(s) 2.08 4.46 -0.25"}}, "notes": ["Whatever has over nine atoms other than H is in a wider cell than the rest. Each energy is taken against its own cell's clean slab."], "notes_on_the_results": {"doubts": ["Mo(CO)4* has a ligand that touches its Mo only by another atom than the usual C, which is 3.34 Å away."]}, "run_times": ["a search for a fragment's poses with the learned potential PET-MAD (173 atoms): 3,355 s on 16 vCPUs (AMD EPYC).", "a search for a step's saddles with the learned potential PET-MAD (173 atoms): 4,906 s on 16 vCPUs (AMD EPYC).", "rev-vdW-DF2 search for a saddle and its ends in our DFT code, with the learned potential PET-MAD choosing the steps, 2 runs (173 atoms): 1,984 to 2,664 s each on 16 vCPUs (Intel Xeon).", "rev-vdW-DF2 relaxation of a slab in our DFT code (162 atoms): 446 s on 16 vCPUs (Intel Xeon).", "rev-vdW-DF2 single point on a slab in our DFT code, with a search for lower electronic states, 3 runs (162 to 173 atoms): 73 to 807 s each on 16 vCPUs (AMD EPYC, Intel Xeon).", "r²SCAN+rVV10 single point on a slab in our DFT code, with a search for lower electronic states, 2 runs (162 to 173 atoms): 229 to 756 s each on 16 vCPUs (AMD EPYC, Intel Xeon).", "optB88-vdW single point on a slab in our DFT code, with a search for lower electronic states, 2 runs (162 to 173 atoms): 88 to 126 s each on 16 vCPUs (Intel Xeon).", "RPBE single point on a slab in our DFT code, with a search for lower electronic states, 2 runs (162 to 173 atoms): 68 to 110 s each on 16 vCPUs (AMD EPYC).", "searches for saddles and their ends with a learned potential, and not DFT (173 atoms): 52 s on one shared H100.", "rev-vdW-DF2 force constants of an adsorbate by finite differences in our DFT code, 2 runs (173 atoms): 1,792 to 2,163 s each on 16 vCPUs (AMD EPYC)."]}